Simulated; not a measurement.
{"formula": "Na4NiCr3Se8", "space_group": "R-3m", "property": "electric field gradients and quadrupole couplings", "method": {"name": "r²SCAN", "program": "our DFT code", "known_error": "In our tests on 74 crystals, none a known magnet or with a U, 83 quadrupole couplings lay typically 10% from the measured ones, but small ones can be far off, and in four salts with nearly degenerate d orbitals Fe's Mössbauer splittings were mostly 1.6 to 3 times too large."}, "notes": ["The gradients are for atoms at rest. Vzz is the tensor's principal value of largest size. A coupling is the size of eQVzz/h, for the isotope's tabulated quadrupole moment Q (Stone, IAEA, INDC(NDS)-0833, 2021). A site's number counts its element's sites in the structure's order.", "The gradient at Ni is less sure than the known error says. In our repeats of gradients over 0.3 × 10²¹ V/m² that passed our other checks, our DFT code's and VASP's sizes differed by over a quarter at 17 of 48 sites of Ni and 12 of 44 of Ir, against 4% of all others.", "The gradients are those of the magnetic state, whose order, uneven filling of the orbitals or slight distortion can give a site a gradient or an asymmetry that the structure's symmetry forbids. Where it makes a site's atoms differ, the largest is given. An NQR line leaves out the hyperfine field of that order, which would split it.", "The remaining notes are on the crystal's structure and ground state.", "Without a U, r²SCAN can turn an insulating sulfide or selenide with moments into a metal, as r²SCAN did GaV₄S₈ in our tests, though most such metals had no gap in HSE06 either.", "r²SCAN can give a metal moments that are too large, or that the real one lacks, and can choose the wrong order."], "caution": "Some of these results are doubtful; see the notes after them.", "structure": {"cell": {"a": 7.47, "c": 20.306}, "sites": [["Na", "3a", 0, 0, 0], ["Na", "9e", 0.5, 0, 0], ["Ni", "3b", 0, 0, 0.5], ["Cr", "9d", 0.5, 0, 0.5], ["Se", "6c", 0, 0, 0.2347], ["Se", "18h", 0.1647, 0.8353, 0.5661]], "relaxed_in": "r²SCAN", "starting_structure": "a calculated one from the Alexandria database"}, "values": {"sites": {"Na1": {"Vzz_1e21_V_per_m2": -0.43, "asymmetry": 0.0, "Vzz_axis": "along c", "isotope": "23Na", "quadrupole_coupling_size_MHz": 1.09, "highest_NQR_line_MHz": 0.545}, "Na2": {"Vzz_1e21_V_per_m2": -0.37, "asymmetry": 0.28, "Vzz_axis": "along c", "isotope": "23Na", "quadrupole_coupling_size_MHz": 0.93, "highest_NQR_line_MHz": 0.471}, "Ni": {"Vzz_1e21_V_per_m2": 0.96, "asymmetry": 0.0, "isotope": "61Ni", "quadrupole_coupling_size_MHz": 3.75, "highest_NQR_line_MHz": 1.88}, "Cr": {"Vzz_1e21_V_per_m2": 0.96, "asymmetry": 0.51, "isotope": "53Cr", "quadrupole_coupling_size_MHz": 3.48, "highest_NQR_line_MHz": 1.81}, "Se1": {"Vzz_1e21_V_per_m2": -2.57, "asymmetry": 0.0}, "Se2": {"Vzz_1e21_V_per_m2": 10.1, "asymmetry": 0.37}}}, "ground_state": {"method": "r²SCAN", "program": "our DFT code", "energy_above_hull_meV_per_atom": 21, "magnetic_order": "ferrimagnetic", "kind_of_order_is_decided_in_this_method": false}, "notes_on_the_results": {"notes": ["At Ni, Cr, Se1 and Se2, a coarser mesh of k-points may change the gradient by up to a quarter, or by 0.04 × 10²¹ V/m² where it is small.", "The remaining notes are on the crystal's structure and ground state.", "The magnetic order is undecided, since the lowest states are too close to rank with confidence."]}, "run_times": {"this_property": ["Our DFT code, r²SCAN single point with electric field gradients, 2 runs (16 atoms, spin-polarised): 65 s (320 k-points) and 76 s (9×9×9 k-mesh) on 16 vCPUs (Intel Xeon)."]}}